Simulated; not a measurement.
{"fragment": "Co(C2H4)", "formula": "CoC2H4", "face": "Co(0001)", "about": "Part of a network of reactions for the thermal atomic layer deposition of Co on itself. The slab was cut from the crystal at rev-vdW-DF2's lattice (a = 2.478, c = 4.003 Å), and is 6.0 Å thick, with its lowest 50% of atoms held. It's a magnet in rev-vdW-DF2, with up to 1.7 μB on an atom, and the learned potentials that proposed its structures take no spin. In rev-vdW-DF2's tests of this slab with Cl, CO and an adatom, a finer k-mesh than the energies' moved an energy of adsorption by up to 0.02 eV (1.2%), a wider cell (where the site was the same) by 0.01 eV (0.7%), and more held layers by 0.02 eV (0.9%), where the percentages are of those energies' mean size. r²SCAN+rVV10 makes the clean slab a stronger magnet than rev-vdW-DF2 does (1.80 μB an atom against 1.67), and can stand apart on it: counted from CH₄ and H₂, it puts a C atom 0.67 eV higher, against at most 0.13 on the pure metals without spin.", "method": "Plane-wave PAW DFT. rev-vdW-DF2 made the structures and vibrations, from starts that learned potentials proposed, and r²SCAN+rVV10, optB88-vdW and RPBE are single points on those structures. optB88-vdW is close kin to rev-vdW-DF2, so their agreement shows little, and RPBE has no dispersion, so it binds large fragments too weakly. A star marks what is adsorbed. Each fragment is alone in its cell on a clean face, where a film that grows is crowded and rough. Energies are electronic, with no zero-point energy unless they say so. The slab is Co64, with its lowest 32 atoms held, in a cell of 0.85 nm² by 22.5 Å, with a dipole correction. Its k-mesh is 2×2 shifted for structures and 3×3 shifted for energies, which are extrapolated from a Gaussian smearing of 0.2 eV. Each energy had a search for lower electronic states. rev-vdW-DF2's also tested for a magnet, and the other methods have spin only where it found one. Free molecules and solids were relaxed in rev-vdW-DF2 too, in cells and meshes of their own, and each method has one cutoff for them and the slab. Atoms count as bonded within 1.22 times the sum of their covalent radii plus 0.1 Å, and hollows of different stacking aren't told apart. Wavenumbers are with the slab held still, so by the reduced mass the stretch of a bond to one of its atoms is too low, by up to about half where that atom is much the lighter.", "search": "The learned potential PET-MAD relaxed 112 starts, which were made by docking it at random sites. It then tried 64 changes to the lowest. Another learned potential relaxed 144 more starts. DFT relaxed 5 of the proposed structures.", "known_errors": ["Against 9 binding energies of H, O and small molecules on Ru, Rh and Ir, derived from measurements, the mean absolute error was 0.33 eV (29% of the mean size) in rev-vdW-DF2, 0.49 (43%) in r²SCAN+rVV10, 0.33 (29%) in optB88-vdW and 0.29 (25%) in RPBE. In rev-vdW-DF2, all of them were too strong. RPBE's error is mostly that of NH₃ and two alkanes, which it binds too weakly or not at all. In rev-vdW-DF2, 7 differences between them of over 0.2 eV (0.61 on average) were 25% off, and 100% had the right sign. So rev-vdW-DF2 missed our pass mark (0.2 eV and 25%, with differences under 50% off and 85% right in sign). Trends between faces are barely tested. No measured case had a halogen, a precursor or a large ligand, or was on Mo or a compound.", "In all 26 whole reactions that were checked against tabulated enthalpies (of metal halides, carbonyls and RuO₄), all four methods put the way from the gaseous precursor to the film too far uphill, by a mean 1.6 to 1.9 eV a molecule (47% to 57% of the mean size). Their spread doesn't show this error, and how it's shared among the steps is unknown.", "A random 75 early fragments were searched again, about three times as hard and from another seed. In rev-vdW-DF2 that found a state over 0.1 eV lower (3% of a mean formation energy) in 6 of them, by at most 0.8 eV. The larger ones among them had had about 50 to 65 starts on PET-MAD, where later ones have 112."], "first_starts_that_became_something_else_on_PET-MAD": {"CoH(CH2CH)*": 10, "CoH(CH2C)* + H*": 6, "Co(CH)2* + 2 H*": 4, "Co(CH2)(CH)* + H*": 2, "others": 4}, "formation_energy_eV": {"reaction": "Co(solid) + 2 CH4(g) → Co(C2H4)* + 2 H2(g)", "rev-vdW-DF2": 2.17, "r²SCAN+rVV10": 2.19, "optB88-vdW": 2.08, "RPBE": 2.57, "range": "0.49 eV, 22% of their mean size (0.11 eV without RPBE)", "signs": "agree"}, "in_rev-vdW-DF2": {"bonded": "Co to 3 Co", "bonds_to_the_slab_Å": {"Co1–Co(s)": [2.25, 2.26, 2.35]}, "own_bonds_Å": {"Co1–C2": 2.05, "C2–H3": 1.09, "C2–H4": 1.09, "Co1–C5": 2.03, "C2–C5": 1.4, "C5–H6": 1.09, "C5–H7": 1.09}, "bader_charge_e": 0.15, "bader_charges_e": {"Co1": 0.28, "C2": -0.13, "H3": 0.04, "H4": 0.04, "C5": -0.17, "H6": 0.04, "H7": 0.04}, "work_function_eV": {"clean": 5.21, "with_it": 4.62}, "d_band_centre_of_the_bonded_atoms_when_clean_eV": -1.39, "moment_of_the_cell_μB": {"clean": 106.89, "with_it": 108.12}, "largest_move_of_a_slab_atom_Å": 0.07, "wavenumbers_cm-1": "46 62 78 109 148 173 374 388 510 780 860 873 890 1181 1228 1408 1491 3015 3028 3090 3115", "poses_and_their_eV_above_it_on_the_structures_mesh": [["Co to 3 Co", 0.0], ["Co to 3 Co", 0.08], ["Co to 3 Co; C to 3 Co; C to 1 Co", 0.1], ["Co to 3 Co; C to 3 Co; C to 1 Co", 0.25]], "structure_Å": "Co1 0.00 0.00 1.75; C2 -1.08 -0.57 3.41; H3 -2.05 -0.06 3.36; H4 -1.12 -1.66 3.42; C5 0.07 0.12 3.78; H6 0.97 -0.42 4.09; H7 0.04 1.18 4.04; Co(s) 1.16 -0.84 0.00; Co(s) -0.14 1.41 0.00; Co(s) -1.40 -0.82 0.05"}, "run_times": ["a search for a fragment's poses with the learned potential PET-MAD (71 atoms): 392 s on 16 vCPUs (AMD EPYC).", "relaxations with a learned potential, and not DFT (71 atoms): 19 s on one shared H100.", "rev-vdW-DF2 relaxation of a slab, 6 runs (64 to 71 atoms): 82 to 995 s each on 16 vCPUs (AMD EPYC, Intel Xeon).", "rev-vdW-DF2 single point on a slab, with a search for lower electronic states, 3 runs (64 to 71 atoms): 126 to 294 s each on 16 vCPUs (AMD EPYC, Intel Xeon).", "r²SCAN+rVV10 single point on a slab, with a search for lower electronic states, 2 runs (64 to 71 atoms): 241 to 386 s each on 16 vCPUs (AMD EPYC).", "optB88-vdW single point on a slab, with a search for lower electronic states, 2 runs (64 to 71 atoms): 139 to 277 s each on 16 vCPUs (AMD EPYC, Intel Xeon).", "RPBE single point on a slab, with a search for lower electronic states, 2 runs (64 to 71 atoms): 124 to 300 s each on 16 vCPUs (AMD EPYC, Intel Xeon).", "rev-vdW-DF2 force constants of an adsorbate by finite differences in the DFT code, 2 runs (71 atoms): 680 to 782 s each on 16 vCPUs (Intel Xeon)."]}